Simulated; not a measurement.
{"formula": "FeIr3", "space_group": "I4/mmm", "property": "magnetocrystalline anisotropy and orbital moments", "method": {"name": "r²SCAN with spin–orbit coupling, in the projected form, by second variation, summed by tetrahedra", "program": "dft", "known_error": "On 20 ferromagnetic metals in our tests, given their measured structures and orders, it had the measured easy direction for 16 and the anisotropy constant within a factor of two for 10, but another order can reverse its sign. r²SCAN has no unique form for spins that can tilt. On 60 random magnets with small cells, in the DFT code but with smearing, older PAW data and coarser k-meshes, the spin–orbit part in its multicollinear form, which we trust less, differed from the projected form's by a median of 21%, and had the other sign for 6. In the projected form, second variation came within 10% of self-consistent runs for 56 of the 58 of those that had both."}, "notes": ["With so heavy an element, second variation can be a third off a self-consistent result.", "The anisotropy is for 0 K, and includes the dipolar energy. We haven't tested the orbital moments against measurements.", "An element's sites are numbered as they come in the structure.", "The remaining notes are on the crystal's structure and ground state.", "r²SCAN puts the magnetic metals Cr, Fe and Co too low in energy beside many of their compounds, so one that has been made can seem unstable, most of all where that element is among its competing phases.", "r²SCAN can give a metal moments that are too large, or that the real one lacks, and can choose the wrong order."], "caution": "The crystal's structure or ground state is in some doubt; see the notes after the results.", "structure": {"cell": {"a": 3.813, "c": 7.587}, "sites": [["Fe", "2a", 0, 0, 0], ["Ir", "2b", 0, 0, 0.5], ["Ir", "4d", 0, 0.5, 0.25]], "relaxed_in": "r²SCAN", "starting_structure": "a calculated one from the Materials Project"}, "values": {"anisotropy_constant_MJ_per_m3": -11.9, "anisotropy_energy_meV_per_magnetic_atom": -4.1, "easy_plane_at_right_angles_to": "c", "direction_is_clear_of_the_k_point_error": true, "field_that_turns_it_out_of_the_plane_T": 40, "spin_magnetisation_T": 0.75, "orbital_moments_μB": {"spins along c": {"Fe": 0.076, "Ir1": 0.036, "Ir2": 0.009}, "spins along a": {"Fe": 0.102, "Ir1": 0.006, "Ir2": 0.003}}}, "ground_state": {"method": "r²SCAN", "program": "dft", "energy_above_hull_meV_per_atom": 16, "magnetic_order": "ferromagnetic"}, "notes_on_the_results": {"notes": ["Spin–orbit coupling is added to the collinear state by second variation. In r²SCAN the spin moments within atomic spheres are Fe 3.21, Ir1 0.14, Ir2 0.15 μB.", "The spins lie in the plane at right angles to c. Along c they cost 4.11 meV per magnetic atom more, so K = −11.94 MJ/m³, to within about 0.43 from the k-points and how they are summed.", "In meV per magnetic atom, the energy along a less that along c is made of −4.26 from spin–orbit coupling in second variation with smearing, +0.16 from removing the smearing and −0.01 from the dipolar fields between the atoms (without a sample's shape). Half the change in each element's spin–orbit energy is Fe −0.32, Ir −4.56. That splits what two elements cause together equally between them, and would add up to the first part if second order were exact.", "Orbital moments are means over a site's atoms, projected on orthogonalised (Löwdin) atomic orbitals, in second variation, and positive where parallel to the atom's spin.", "As a magnet it has no easy axis, and so no magnetic hardness.", "The dipolar part is summed over the spin density of the run without spin–orbit coupling. It leaves out each atom's field on itself, taking an atom to be all the points that lie nearest to it.", "In its projected form, r²SCAN sees the spin density only along the direction that is being tested, so a tilt of the spins away from that direction has no exchange field.", "The finest k-mesh has 6,912 points. The directions' energies are summed on it by tetrahedra, which have no smearing but converge more slowly with the k-mesh. The density, the spin and orbital moments and the elements' shares have a Gaussian smearing of 0.1 eV. The PAW data and the cutoff, of 627 eV, are the defaults of the DFT code.", "The remaining notes are on the crystal's structure and ground state.", "A non-collinear magnetic order, of which none was calculated, is likely to be lower."]}, "run_times": {"this_property": ["r²SCAN single point (4 atoms, 864 k-points, spin-polarised): 19 s on 4 vCPUs (Intel Xeon).", "NumPy and SciPy, dipolar sum over the spin density: 2 s on 4 vCPUs (Intel Xeon).", "r²SCAN single point with force-theorem magnetic anisotropy, continued from the converged state (4 atoms, 864 k-points, 6,912-point k-mesh for the non-self-consistent bands, spin-polarised): 2.9 min on 4 vCPUs (Intel Xeon).", "Together these used 13 vCPU-minutes."]}}